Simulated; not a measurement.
{"formula": "Sr6Pd2Pt", "space_group": "Pnnm", "property": "electric field gradients and quadrupole couplings", "method": {"name": "r²SCAN", "program": "our DFT code", "known_error": "These runs use's own PAW data, which differ from the ground state's."}, "notes": ["The gradients are for atoms at rest. Vzz is the tensor's principal value of largest size. A coupling is the size of eQVzz/h, for the isotope's tabulated quadrupole moment Q (Stone, IAEA, INDC(NDS)-0833, 2021). A site's number counts its element's sites in the structure's order.", "Spin–orbit coupling is left out, which can move the gradients at and beside Pt. In our tests it moved some heavy elements' by next to nothing, and Bi's in Bi₂Se₃ by over half.", "We haven't compared a gradient at Pt with measurement, so the known error doesn't cover it."], "caution": "Some of these results are doubtful; see the notes after them.", "values": {"sites": {"Sr1": {"Vzz_1e21_V_per_m2": -0.83, "asymmetry": 0.61, "isotope": "87Sr", "quadrupole_coupling_size_MHz": 6.1, "highest_NQR_line_MHz": 0.985}, "Sr2": {"Vzz_1e21_V_per_m2": 4.65, "asymmetry": 0.91, "isotope": "87Sr", "quadrupole_coupling_size_MHz": 34.3, "highest_NQR_line_MHz": 5.31}, "Pd": {"Vzz_1e21_V_per_m2": -0.95, "asymmetry": 0.01, "isotope": "105Pd", "quadrupole_coupling_size_MHz": 15.2, "highest_NQR_line_MHz": 4.55}, "Pt": {"Vzz_1e21_V_per_m2": 4.22, "asymmetry": 0.81, "Vzz_axis": "at 25° to its shortest bond (to Sr)"}}}, "structure": {"cell": {"a": 7.16, "b": 7.574, "c": 12.871}, "sites": [["Sr", "4g", 0.2249, 0.1692, 0], ["Sr", "8h", 0.2417, 0.6665, 0.1644], ["Pd", "4e", 0, 0, 0.177], ["Pt", "2c", 0, 0.5, 0]], "relaxed_in": "r²SCAN", "starting_structure": "a calculated one from the Alexandria database"}, "ground_state": {"method": "r²SCAN", "program": "our DFT code", "energy_above_hull_meV_per_atom": 40, "magnetic_order": "none"}, "notes_on_the_results": {"notes": ["By Löwdin's projections in our DFT code, Pt's d orbitals hold 9.24 electrons, and dxy + dx²−y² − (dxz + dyz)/2 − dz² is −0.01, with z along the axis of Vzz. These counts move charge from anions to cations, so they compare only between sites with like neighbours, and to about 0.03 electron. A positive imbalance makes Vzz more positive, but uneven p orbitals, which aren't counted, often outweigh it.", "The gradient at Pd and Pt is what is left of large parts that cancel. In our repeats of gradients over 0.3 × 10²¹ V/m² that passed our other checks, our DFT code's and VASP's sizes differed by over a quarter at 3 of 36 sites of Pd.", "At Sr1, Sr2 and Pd, a coarser mesh of k-points may change the gradient by up to a quarter, or by 0.04 × 10²¹ V/m² where it is small.", "Where the asymmetry is near 1, Vzz's sign and axis say little."]}, "run_times": {"this_property": ["Our DFT code, r²SCAN single point with electric field gradients (18 atoms, 280 k-points): 2.6 min on 4 vCPUs (Intel Xeon).", "Our DFT code, r²SCAN single point with electric field gradients on a coarser k-mesh as a check (18 atoms, 144 k-points): 3.1 min on 4 vCPUs (Intel Xeon).", "Our DFT code, r²SCAN single point (18 atoms, 144 k-points): 42 s on 16 vCPUs (Intel Xeon).", "Together these used 34 vCPU-minutes."]}}